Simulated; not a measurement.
{"formula": "CuCoO3", "space_group": "R-3", "property": "electric field gradients and quadrupole couplings", "method": {"name": "r²SCAN+U (U = 3 eV on Cu and 2.3 eV on Co)", "program": "dft", "known_error": "In our tests on 74 crystals, none a known magnet or with a U, 83 quadrupole couplings lay typically 10% from the measured ones, but small ones can be far off, and in four salts with nearly degenerate d orbitals Fe's Mössbauer splittings were mostly 1.6 to 3 times too large."}, "notes": ["The gradients are for atoms at rest. Vzz is the tensor's principal value of largest size. A coupling is the size of eQVzz/h, for the isotope's tabulated quadrupole moment Q (Stone, IAEA, INDC(NDS)-0833, 2021).", "The gradients are those of the magnetic state, whose order, uneven filling of the orbitals or slight distortion can give a site a gradient or an asymmetry that the structure's symmetry forbids. Where it makes a site's atoms differ, the largest is given. An NQR line leaves out the hyperfine field of that order, which would split it.", "The remaining notes are on the crystal's structure and ground state.", "In our tests on ten oxides and oxychlorides of divalent Cu, the gap in r²SCAN with a U missed measured ones by 0.4 eV on average, and was from 1.0 too narrow to 0.4 too wide.", "r²SCAN+U can choose the wrong magnetic order, or give one to a crystal that really has none.", "Where Cu is beyond divalent, the gap and the moments can be false: r²SCAN with a U gave both to LaCuO₃, whose films are paramagnetic metals (Wang et al., arXiv:2504.07369, 2025)."], "values": {"sites": {"Cu": {"Vzz_1e21_V_per_m2": 0.27, "asymmetry": 0.0, "Vzz_axis": "along c", "isotope": "63Cu", "quadrupole_coupling_size_MHz": 1.43, "highest_NQR_line_MHz": 0.713}, "Co": {"Vzz_1e21_V_per_m2": -1.5, "asymmetry": 0.0, "isotope": "59Co", "quadrupole_coupling_size_MHz": 15.2, "highest_NQR_line_MHz": 3.27}, "O": {"Vzz_1e21_V_per_m2": -5.85, "asymmetry": 0.4, "isotope": "17O", "quadrupole_coupling_size_MHz": 3.62, "highest_NQR_line_MHz": 1.06}}}, "structure": {"cell": {"a": 4.85, "c": 13.247}, "sites": [["Cu", "6c", 0, 0, 0.1467], ["Co", "6c", 0, 0, 0.344], ["O", "18f", 0.0106, 0.3095, 0.2533]], "relaxed_in": "r²SCAN+U (U = 3 eV on Cu and 2.3 eV on Co)", "starting_structure": "a calculated one from the Open Quantum Materials Database"}, "ground_state": {"method": "r²SCAN+U", "program": "dft", "energy_above_hull_meV_per_atom": 86, "magnetic_order": "antiferromagnetic"}, "notes_on_the_results": {"notes": ["By Löwdin's projections, Cu's d orbitals hold 9.10 electrons, and dxy + dx²−y² − (dxz + dyz)/2 − dz² is −0.01, with z along the axis of Vzz. These counts move charge from anions to cations, so they compare only between sites with like neighbours, and to about 0.03 electron. A positive imbalance makes Vzz more positive, but uneven p orbitals, which aren't counted, often outweigh it."]}, "run_times": {"this_property": ["r²SCAN+U single point with electric field gradients (10 atoms, 432 k-points, spin-polarised): 95 s on 4 vCPUs (AMD EPYC).", "r²SCAN+U single point (10 atoms, 432 k-points, spin-polarised): 65 s on 4 vCPUs (AMD EPYC).", "Together these used 11 vCPU-minutes."]}}